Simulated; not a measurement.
{"formula": "CuGa2O(SeO3)3", "space_group": "Pmna", "property": "vacancy", "of": {"defect": "Se vacancy", "site": ["Se", "4h", 0, 0.0518, 0.6202], "charge": 0}, "method": {"name": "r²SCAN supercell, relaxed in a fixed cell", "program": "dft", "known_error": "In 25 pure metals the vacancy's energy was 0.3 eV from the measured one on average and up to 1.1 eV off, and five vacancies other than O's in compounds with a gap were 0.2 to 1.1 eV too low; no alloy or metallic compound was checked, and of magnetic compounds only two oxides, whose O vacancies were 0.3 and 0.9 eV too high."}, "notes": ["It is in an antiferromagnetic supercell of 128 atoms that repeats every 11.8 Å.", "In the compound the chemical potential of Se is at most its element's, and wherever it is lower, the vacancy costs less by as much.", "Only the neutral defect was calculated, though in a crystal with a gap a charged one may cost less.", "An element's sites are numbered in the order in which the structure lists them.", "The remaining notes are on the crystal's structure and ground state.", "r²SCAN binds monovalent Cu in oxides too weakly against divalent Cu and the metal, by about 0.1 eV for each Cu atom in our test against measurement. So it makes Cu₂O unstable against CuO and Cu, though the real one is stable.", "r²SCAN can choose the wrong magnetic order, or give one to a crystal that really has none."], "caution": "Some of these results are doubtful; see the notes after them.", "values": {"formation_energy_with_its_atom_put_in_its_element_eV": 4.33, "the_same_with_no_atom_moved_eV": 7.76, "element_as": "trigonal Se (space group P3_121)", "change_of_net_moment_muB": 2.0}, "structure": {"cell": {"a": 6.625, "b": 9.745, "c": 13.103}, "sites": [["Cu", "4g", 0.25, 0.1641, 0.25], ["Ga", "4g", 0.25, 0.7203, 0.25], ["Ga", "4h", 0, 0.5079, 0.1236], ["Se", "4h", 0, 0.0518, 0.6202], ["Se", "4h", 0, 0.1952, 0.0318], ["Se", "4h", 0, 0.4253, 0.3662], ["O", "4h", 0, 0.0505, 0.2717], ["O", "4h", 0, 0.3319, 0.7974], ["O", "4h", 0, 0.3716, 0.2403], ["O", "4h", 0, 0.3758, 0.0159], ["O", "8i", 0.1976, 0.4618, 0.6324], ["O", "8i", 0.201, 0.1551, 0.6418], ["O", "8i", 0.2068, 0.1768, 0.1066]], "relaxed_in": "r²SCAN", "starting_structure": "a calculated one from the Materials Project"}, "ground_state": {"method": "r²SCAN", "program": "dft", "energy_above_hull_meV_per_atom": 11, "magnetic_order": "antiferromagnetic", "kind_of_order_is_decided_in_this_method": false}, "notes_on_the_results": {"notes": ["Those differ slightly, which adds to the error of any difference between the runs, and can by itself fail a check.", "Of the sites that DFT relaxed, the cheapest is Se1.", "Relaxing moves the nearest atoms: 3 O by between 0.29 Å inwards and 0.18 Å outwards. That counts only the distance from the site, and the whole move is up to 0.77 Å. The distances that shorten by 0.4 Å or more, to under 3.6 Å, are 1 O–O from 2.66 to 1.32 Å, 2 Ga–O from 3.52 to 2.89 Å, 1 O–Se from 3.86 to 3.18 Å and 2 O–O from 3.99 to 3.37 Å.", "The crystal's gap in r²SCAN is 0.85 eV, and the vacancy leaves 1.0 empty states in it, about 0.6 eV above the valence band.", "A learned potential (PET-OMat) finds the crystal itself ready to distort, which may be its own error, so DFT started from the undistorted crystal. There was no general search for other minima, and one may be lower. 12 further starting structures for DFT had a new bond between two of the vacancy's anions, or one anion moved into the empty site. One of the first kind gave the lowest form. Also relaxed: Se2 from a starting structure with bonded anions, at the same energy (its largest move is O's 1.22 Å and its shortest new contact is O–O at 1.29 Å); Se1 from a starting structure with an anion in the empty site, 0.04 eV higher (its largest move is O's 1.63 Å, its shortest new contact is O–O at 1.43 Å and its highest filled level lies about 0.5 eV above the valence band); Se3 from a starting structure with bonded anions, 0.10 eV higher (its largest move is O's 1.05 Å and its shortest new contact is O–O at 1.20 Å); Se1 from a starting structure with an anion in the empty site, 0.15 eV higher; Se3 from a starting structure with an anion in the empty site, 0.46 eV higher; Se2 from a starting structure with an anion in the empty site, 0.50 eV higher; Se1 from a starting structure with bonded anions, 0.59 eV higher; Se3 from a starting structure with bonded anions, 0.72 eV higher; Se2 from a starting structure with an anion in the empty site, 0.93 eV higher; Se2 from a starting structure with bonded anions, 1.09 eV higher; Se3 from a starting structure with an anion in the empty site, 1.11 eV higher; Se2 from the undistorted crystal, 2.10 eV higher; and 2 more.", "The remaining notes are on the crystal's structure and ground state.", "The magnetic order is undecided, since the lowest states are too close to rank with confidence.", "Without a U, the gap in r²SCAN of a compound with moments on an open d shell can be several times too narrow."]}, "run_times": {"this_property": ["The learned potential PET-OMat, relaxations of a supercell with a vacancy (127 atoms, 3 defect positions): 3.0 min on 16 vCPUs (Intel Xeon).", "r²SCAN relaxation in a fixed cell, 16 runs (8 k-points, spin-polarised): from 2.4 min (128 atoms, 6 steps) to 13 min (127 atoms, 22 steps) on 16 vCPUs (AMD EPYC), summing to 1.8 h.", "r²SCAN single point, 12 runs (spin-polarised): from 39 s (64 atoms, 16 k-points) to 8.3 min (127 atoms, 36 k-points) on 16 vCPUs (AMD EPYC), summing to 40 min.", "r²SCAN relaxation in a fixed cell (127 atoms, 8 k-points, spin-polarised, 20 steps): 2.6 h on 16 vCPUs (AMD EPYC).", "Together these used 82 vCPU-hours.", "Its runs, timed or not, include those on the perfect crystal, but not any shared ones behind its element's energy."]}}